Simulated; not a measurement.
{"formula": "Ti3AlC2", "space_group": "P6_3/mmc", "property": "the elastic constants, and the bulk, shear and Young's moduli", "method": {"name": "small strains, starting from the crystal as relaxed in revPBE", "program": "our DFT code", "run_in": "revPBE", "as_run": ["Our DFT code strained the relaxed crystal, in revPBE."], "in_general": "The cell is strained slightly along each independent direction, its atoms are relaxed, and the elastic constants are read from the stresses, in the ground state's own method and magnetic order. The moduli are Hill's means for a dense polycrystal at 0 K. They say how a perfect crystal gives at first, and nothing of when it yields or breaks. Our DFT code, VASP or ABINIT gives the forces and stresses, and our own scripts fit the constants to them. Outside our DFT code they also relax the atoms, and they correct VASP's stress for its cutoff."}, "notes": ["Our DFT code strained the relaxed crystal, in revPBE."], "structure": {"cell": {"a": 3.093, "c": 18.763}, "sites": [["Ti", "2a", 0, 0, 0], ["Ti", "4f", "1/3", "2/3", 0.1267], ["Al", "2b", 0, 0, 0.25], ["C", "4f", "1/3", "2/3", 0.5693]], "relaxed_in": "revPBE", "starting_structure": "a calculated one from the Materials Project"}, "values": {"bulk_modulus_in_GPa": 153, "shear_modulus_in_GPa": 124, "Young's_modulus_in_GPa": 293}, "notes_on_the_results": {"notes": ["Elastic constants in GPa (atoms relaxed under strains of about 2%, x along a and y in the plane of a and b): C₁₁ = 344, C₁₂ = 73.0, C₁₃ = 64.4, C₃₃ = 287, C₄₄ = 115.", "A polycrystal, by Hill's mean: bulk modulus 153 GPa, shear modulus 124 GPa, Young's modulus 293 GPa, Poisson's ratio 0.18."]}, "run_times": {"this_calculation": ["Our DFT code, revPBE relaxation in a fixed cell for the elastic constants, 4 runs (12 atoms, 1,936 k-points): from 14 s to 99 s (both of those: 5 steps) on 16 vCPUs, summing to 3.1 min."]}}